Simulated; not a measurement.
{"formula": "TiPdAuZn", "space_group": "F-43m", "property": "orbital make-up of the electronic states", "method": {"name": "r²SCAN, with Löwdin's projections of the states", "program": "our DFT code", "known_error": "In our tests on 61 crystals, our DFT code and VASP agreed within 0.05 eV on a centre and 1 point on a share nine times in ten, but another choice of orbitals often changes a share by 10 to 60% of itself, and typically moves a centre by 0.1 eV, or by 0.3 for an early metal's d and 0.7 for a metal's p."}, "notes": ["Our DFT code projects the states on free atoms' orbitals, made orthogonal by Löwdin's method, and our own script averages over energy, so counts and shares are approximate.", "A shell's centre is the mean energy of the middle 80% of its filled states, over all its element's atoms, and its marks are the means around their 10% and 90% points. Its count includes its share of the bonds, so a formally empty shell has one too.", "In our tests against measurement (in arXiv:1505.05245 and arXiv:2007.11150), r²SCAN put the d states of Zn and Cd 1.6 to 3.2 eV too high.", "Energies are from the Fermi level, and states are counted down to −12 eV, or −17 for Ti 3d and Zn 3d. A shell may have gaps between its marks, so its centre is a mean and needn't be a level. Weight in a distant band can pull a mark far out, and the centre too.", "Densities of states are of both spins, and are converged to about 5%, except beside narrow peaks and in dips. Those at the Fermi level are averaged over about 0.1 eV, so beside a steep edge they take in its tail.", "The rest of the states lies in shells that aren't named, such as most elements' outer s, or in no orbital, as between the atoms. Most metals' empty p shells aren't projected on, so their neighbours' counts and shares take in part of that weight.", "These states are calculated without spin–orbit coupling, which would split Au 5d."], "structure": {"cell": {"a": 6.276}, "sites": [["Ti", "4a", 0, 0, 0], ["Pd", "4c", 0.25, 0.25, 0.25], ["Au", "4d", 0.75, 0.75, 0.75], ["Zn", "4b", 0.5, 0.5, 0.5]], "relaxed_in": "r²SCAN", "starting_structure": "a calculated one from the Open Quantum Materials Database"}, "values": {"filled_shells": {"Ti 3d": {"electrons_per_atom": 2.9, "centre_eV": -2.23, "lower_mark_eV": -5.9, "upper_mark_eV": -0.2}, "Pd 4d": {"electrons_per_atom": 9.4, "centre_eV": -3.46, "lower_mark_eV": -5.4, "upper_mark_eV": -2.1}, "Au 5d": {"electrons_per_atom": 9.6, "centre_eV": -5.48, "lower_mark_eV": -6.8, "upper_mark_eV": -3.8}, "Zn 3d": {"electrons_per_atom": 10.0, "centre_eV": -7.56, "lower_mark_eV": -7.7, "upper_mark_eV": -6.5}}, "states_at_the_fermi_level_per_eV_per_atom": 0.74, "mean_states_per_eV_per_atom_in_ranges_from_the_fermi_level": {"−1.5 to 0 eV": 0.56, "−0.3 to 0 eV": 0.63, "0 to 0.3 eV": 0.78, "0 to 1.5 eV": 1.01}, "shares_at_the_fermi_level_percent": {"Ti 3d": 63, "Pd 4d": 11, "Au 5d": 6, "the rest": 20}, "states_at_the_fermi_level_per_eV_per_atom_of_its_element": {"Ti 3d": 1.87, "Pd 4d": 0.33, "Au 5d": 0.17, "Zn 3d": 0.008}}, "ground_state": {"method": "r²SCAN", "program": "our DFT code", "energy_above_hull_meV_per_atom": 56, "magnetic_order": "none"}, "notes_on_the_results": {"notes": ["Within 1.5 eV of the Fermi level the density of states, per eV and atom and averaged over about 0.1 eV, is highest (2.30) at +1.10 eV. It stays above half of that from +0.93 to +1.43 eV. Within 1.5 eV of the Fermi level it is lowest (0.21) at the lower end of that range."]}, "run_times": {"this_property": ["Our DFT code, r²SCAN single point with density of states (4 atoms, 10×10×10 k-mesh, 18×18×18 k-mesh for the density of states): 21 s on 4 vCPUs (AMD EPYC)."]}}